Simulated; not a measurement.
{"guest": "Ge", "face": "CoAl(110)", "about": "Ge in place of Co, from the face inwards. That bears on whether it gathers at the face of a growing film of CoAl, or is buried in it. The face was cut from the crystal with a = 2.84 Å, with Al and Co outermost. It's the face that NiAl and RhAl have lowest in rev-vdW-DF2, and its surface energy is 5% above that of CoAl's own lowest, (210), at the middle of the film's range of chemical potentials. In r²SCAN+rVV10 a thinner clean slab has a lower magnetic state, which isn't used.", "method": "Plane-wave PAW DFT in VASP 6.6.1, with its usual datasets at 450 eV. rev-vdW-DF2 made the structures, from the proposals of the learned potential PET-MAD. RPBE, BEEF-vdW and r²SCAN+rVV10 are single points on those, with all lengths scaled to each one's own lattice. The face is an ideal one, in a small cell with no other defect, and energies are electronic unless they say otherwise. The slab is Al36Co36, 10.1 Å thick with its lowest 24 atoms held, in a cell of 0.68 nm² by 23.5 Å. Its k-mesh is 3×3 for structures and 4×4 shifted for energies, which are extrapolated from a Gaussian smearing of 0.2 eV, and have a dipole correction. The slab's runs have no spin, and each state was tested for a magnet from one start in rev-vdW-DF2. Against rev-vdW-DF2's, lengths are +1.3% in RPBE, +0.7% in BEEF-vdW, -0.7% in r²SCAN+rVV10. The guest is counted from solid Ge, and the atom that it replaces from ferromagnetic solid Co, which needn't be in equilibrium with this compound.", "search": "One Co atom was replaced in each of 3 of its planes. At each site, PET-MAD relaxed 32 starts up to 1.5 Å off the site, and DFT the lowest one or two that stayed within 2.4 Å of it and left the other atoms on theirs. Any structure in which whole planes of the film had slid was set aside, even if lower, since these values are for the unfaulted film. The guest may be lower between the atoms, on top of the face, or where a neighbour has filled the site, none of which is sought here, and nor is any barrier.", "known_errors": ["Our check against measurements, mostly quoted ones, had only lone atoms in pure metals, with no halogen and only two on a lattice site. It added the interstitials' zero-point energies. For the deepest H's energy against the enthalpy of solution in the bulk, in 14 cases (H), rev-vdW-DF2 was off by a mean 0.11 eV (24% of their mean size), and by 21% in the changes between them, which met our mark. The first figure is 42% in RPBE, 52% in BEEF-vdW and 23% in r²SCAN+rVV10. For the face's state against the deepest, beside the enthalpy of segregation, in 15 cases (C, S, Si and H), rev-vdW-DF2 was off by a mean 0.29 eV (23% of their mean size), and by 56% in the changes between them, which missed our mark. The first figure is 25% in RPBE, 25% in BEEF-vdW and 30% in r²SCAN+rVV10. Those on a lattice site were off by 0.70 eV (50%) and 0.75 eV (79%), against measurements that we had marked beforehand as weak.", "In random samples, the differences between a case's states and tops moved by a mean 0.01 eV (1% of their mean size) and at most 0.10 eV, in 174 cases, with two more k-points each way in rev-vdW-DF2. Lone atoms' formation energies then moved by a mean 0.01 eV (1% of their mean size) and at most 0.14 eV, in 171 cases. The Bader charges' grid wasn't tested.", "Our DFT code, a second code with its own datasets, differed on the energies between states and tops by a mean 0.02 eV (1% of their mean size) and at most 0.14 eV, in 122 cases, and in r²SCAN+rVV10 by a mean 0.02 eV (1% of their mean size) and at most 0.15 eV, in 122 cases. It didn't repeat the formation energies.", "On lattice sites, a larger slab moved those differences in rev-vdW-DF2 by a mean 0.11 eV (13% of their mean size) and at most 0.53 eV, in 18 cases, and the formation energies by a mean 0.09 eV (5% of their mean size) and at most 0.59 eV, in 20 cases.", "Between the atoms, a larger slab moved those differences in rev-vdW-DF2 by a mean 0.08 eV (4% of their mean size) and at most 0.37 eV, in 9 cases, and the formation energies by a mean 0.05 eV (4% of their mean size) and at most 0.20 eV, in 9 cases.", "With three times the starts, on the same potential, 1 of 119 states and 1 of 15 tops were new or over 0.05 eV lower."], "sites": [{"site_under_the_outermost_atoms_Å": 0.2, "the_guest_lies": "in the site", "formation_energy_eV": {"rev-vdW-DF2": 0.16, "RPBE": 0.21, "BEEF-vdW": 0.25, "r²SCAN+rVV10": 0.07, "range": "0.18 eV, 104% of their mean size", "signs": "agree"}, "energy_over_that_at_4.1_Å_eV": {"rev-vdW-DF2": -2.54, "RPBE": -2.41, "BEEF-vdW": -2.5, "r²SCAN+rVV10": -2.76, "range": "0.35 eV, 14% of their mean size", "signs": "agree"}, "in_rev-vdW-DF2": {"move_off_the_site_Å": 0.65, "height_over_the_clean_face's_outermost_atoms_Å": 0.45, "nearest_neighbours_Å": {"Al": [2.62, 2.62, 2.64, 2.64, 2.95, 2.95], "Co": [2.71, 2.72]}, "bader_charge_e": -0.91, "largest_move_of_a_film_atom_Å": 0.2, "it_and_its_neighbours_Å": "Ge 0.00 0.00 0.45; Al 1.51 2.09 0.00; Al -1.51 -2.09 0.00; Al -2.52 0.64 -0.01; Al 2.52 -0.64 -0.01; Co -0.89 2.49 -0.16; Co 0.89 -2.49 -0.15; Al -0.47 1.33 -2.15; Al 0.48 -1.33 -2.15"}}, {"site_under_the_outermost_atoms_Å": 2.1, "the_guest_lies": "in the site", "formation_energy_eV": {"rev-vdW-DF2": 1.66, "RPBE": 1.7, "BEEF-vdW": 1.8, "r²SCAN+rVV10": 1.77, "range": "0.14 eV, 8% of their mean size", "signs": "agree"}, "energy_over_that_at_4.1_Å_eV": {"rev-vdW-DF2": -1.04, "RPBE": -0.92, "BEEF-vdW": -0.94, "r²SCAN+rVV10": -1.07, "range": "0.15 eV, 15% of their mean size", "signs": "agree"}, "in_rev-vdW-DF2": {"move_off_the_site_Å": 0.44, "height_over_the_clean_face's_outermost_atoms_Å": -1.7, "nearest_neighbours_Å": {"Co": [2.45, 2.45, 2.8, 2.81], "Al": [2.57, 2.58, 2.59, 2.59, 2.66, 2.66, 2.81, 2.81]}, "bader_charge_e": -0.9, "largest_move_of_a_film_atom_Å": 0.48, "it_and_its_neighbours_Å": "Ge 0.00 0.00 -1.70; Co 1.81 0.64 -0.18; Co -1.81 -0.64 -0.18; Al -1.47 -2.07 -2.12; Al 1.47 2.08 -2.12; Al 2.46 -0.68 -2.12; Al -2.46 0.68 -2.12; Al 0.52 -1.45 0.47; Al -0.52 1.46 0.46; Co 0.93 -2.61 -2.11; Al 0.47 -1.33 -4.13; Al -0.47 1.34 -4.13; Co -0.93 2.62 -2.11"}}, {"site_under_the_outermost_atoms_Å": 4.1, "the_guest_lies": "in the site", "formation_energy_eV": {"rev-vdW-DF2": 2.71, "RPBE": 2.61, "BEEF-vdW": 2.74, "r²SCAN+rVV10": 2.83, "range": "0.22 eV, 8% of their mean size", "signs": "agree"}, "in_rev-vdW-DF2": {"move_off_the_site_Å": 0.12, "height_over_the_clean_face's_outermost_atoms_Å": -4.02, "nearest_neighbours_Å": {"Al": [2.55, 2.55, 2.57, 2.57, 2.57, 2.57, 2.62, 2.62], "Co": [2.73, 2.73, 2.8, 2.8, 2.9, 2.9]}, "bader_charge_e": -1.32, "largest_move_of_a_film_atom_Å": 0.21, "it_and_its_neighbours_Å": "Ge 0.00 0.00 -4.02; Al -1.47 -2.09 -4.10; Al 1.47 2.09 -4.10; Al -2.47 0.70 -4.10; Al 2.47 -0.70 -4.10; Al 0.50 -1.41 -1.93; Al -0.50 1.42 -1.93; Al 0.49 -1.37 -6.19; Al -0.49 1.37 -6.19; Co -1.86 -0.66 -2.13; Co 1.86 0.66 -2.13; Co 0.94 -2.63 -4.10; Co -0.94 2.64 -4.10; Co -1.89 -0.67 -6.12; Co 1.89 0.67 -6.12"}}], "doubts": ["Some of these results are doubtful; see the notes after them."], "notes_on_the_results": {"doubts": ["The state at 2.1 Å isn't the lowest that was found. A structure with one of the film's atoms moved by over 1.5 Å lies 1.10 eV lower, in rev-vdW-DF2 on the structures' mesh, and such structures weren't sought for themselves."]}, "run_times": ["rev-vdW-DF2 single points on a crystal at several volumes in VASP, 3 runs (2 atoms): 338 to 756 s each on 16 vCPUs (AMD EPYC).", "RPBE single points on a crystal at several volumes in VASP, 3 runs (2 atoms): 24 to 76 s each on 16 vCPUs (AMD EPYC).", "BEEF-vdW single points on a crystal at several volumes in VASP, 3 runs (2 atoms): 388 to 414 s each on 16 vCPUs (AMD EPYC).", "r²SCAN+rVV10 single points on a crystal at several volumes in VASP, 3 runs (2 atoms): 83 to 214 s each on 16 vCPUs (AMD EPYC).", "a search with the learned potential PET-MAD, 4 runs (72 atoms): 64 to 109 s each on 16 vCPUs (AMD EPYC).", "rev-vdW-DF2 relaxation of a slab in VASP, with the learned potential PET-MAD choosing the steps, 6 runs (72 atoms): 446 to 992 s each on 16 vCPUs (AMD EPYC, Intel Xeon).", "rev-vdW-DF2 single point on a slab in VASP, with Bader's charges by critic2, 4 runs (72 atoms): 674 to 835 s each on 16 vCPUs (AMD EPYC).", "RPBE, BEEF-vdW and r²SCAN+rVV10 single points on a slab in VASP, 4 runs (72 atoms): 1,937 to 3,557 s each on 16 vCPUs (AMD EPYC).", "rev-vdW-DF2 test for spin in VASP, 4 runs (72 atoms): 2,876 to 11,117 s each on 16 vCPUs (AMD EPYC, Intel Xeon)."]}